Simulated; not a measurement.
{"formula": "MgZnF4", "space_group": "Pnc2", "property": "lattice thermal conductivity", "of": {"temperature_K": 600}, "method": {"name": "the phonons' Boltzmann equation with three-phonon, four-phonon and isotope scattering, and wave-like tunnelling between branches, on forces from r²SCAN", "program": "Our DFT code, phono3py 4.13 and FourPhonon 1.3, with our own scripts for the force constants", "known_error": "In our test of r²SCAN near 300 K on 7 crystals with such strongly damped phonons, it was typically a factor of 1.4 from the measured value, and mostly too low."}, "notes": ["Mg and Zn are ordered here on sites with like surroundings, over which a real sample may mix them at random. The conductivity is the ordered model's. Scattering by disorder is left out, so the disordered alloy's may be several times lower, above all where it mixes unlike masses.", "The conductivity is a mean over directions, for the perfect lattice as it is at 0 K, whether or not that survives to this temperature.", "The force constants were fitted to the forces in 118 randomly displaced supercells, with Born charges found by perturbation theory in our DFT code with r²SCAN.", "The strongest bonds set the cubic forces' share, which says little of a loosely held atom.", "The carriers' medians are weighted by the heat that each mode carries, and that of the free path needn't be the product of the other two. These medians follow whichever modes still carry the heat, so more scattering can raise them.", "Branches are counted from the lowest at each wavevector.", "The phonons' mesh has 729 wavevectors, and a listed mode's share of the heat is that of all its equivalent wavevectors together. The modes nearest Γ also stand for the longer waves that the mesh misses, so their shares, and those of the lowest frequencies, depend on the mesh.", "Tunnelling between branches is in the conductivity, and is left out of the shares of the heat and of the medians.", "An element's sites are numbered in the order in which the structure lists them.", "Wavevectors q are in the reciprocal axes of the conventional cell.", "The remaining notes are on the crystal's structure and ground state.", "The gap of a halide in r²SCAN is typically 25 to 35% too narrow, by our tests."], "caution": "Some of these results are doubtful; see the notes after them.", "structure": {"cell": {"a": 5.096, "b": 4.63, "c": 5.606}, "sites": [["Mg", "2a", 0, 0, 0], ["Zn", "2b", 0.5, 0, 0.3183], ["F", "4c", 0.1631, 0.2331, 0.2685], ["F", "4c", 0.3268, 0.7276, 0.5407]], "relaxed_in": "r²SCAN", "starting_structure": "a calculated one from the Alexandria database"}, "values": {"conductivity_W_per_m_K": 3.3, "conductivity_by_axis_W_per_m_K": {"a": 3.4, "b": 3.1, "c": 3.5}, "isotopically_pure_conductivity_W_per_m_K": 3.3, "conductivity_in_100_nm_grains_W_per_m_K": 2.9, "conductivity_by_axis_within_one_100_nm_grain_W_per_m_K": {"a": 2.9, "b": 2.8, "c": 3.1}, "frequency_below_which_heat_is_carried_in_100_nm_grains_cm-1": {"50%": 85, "90%": 251}, "percent_of_heat_by_the_lowest_three_branches_in_100_nm_grains": 73, "lattice_thermal_diffusivity_mm2_per_s": 0.93, "isochoric_heat_capacity_MJ_per_m3_K": 3.58, "heat_carriers": {"median_free_path_nm": 9.3, "median_speed_km_per_s": 3.0, "median_lifetime_ps": 2.7, "percent_of_heat_capacity_that_carries_half_the_heat": 1.1}, "frequency_below_which_heat_is_carried_cm-1": {"50%": 77, "90%": 234}, "percent_of_heat_by_frequency_cm-1": {"0 to 50": 27, "50 to 100": 40, "100 to 150": 15, "150 to 200": 6, "200 to 250": 4, "250 to 300": 3, "300 to 350": 2, "over 350": 3}, "percent_of_heat_by_branch": {"1": 30, "2": 22, "3": 25, "4": 2, "5": 2, "6": 1, "7 to 36": 18}, "modes_that_carry_the_most_heat": [{"branch": 3, "at": "q = (1/9, 0, 0)", "equivalent_wavevectors": 2, "frequency_cm-1": 46, "speed_km_per_s": 6.2, "lifetime_ps": 10, "percent_of_heat": 2.5}, {"branch": 3, "at": "q = (0, 0, 1/9)", "equivalent_wavevectors": 2, "frequency_cm-1": 40, "speed_km_per_s": 6.0, "lifetime_ps": 11, "percent_of_heat": 2.2}, {"branch": 3, "at": "q = (1/9, 0, 1/9)", "equivalent_wavevectors": 4, "frequency_cm-1": 60, "speed_km_per_s": 5.9, "lifetime_ps": 5.9, "percent_of_heat": 2.1}, {"branch": 3, "at": "q = (0, 1/9, 0)", "equivalent_wavevectors": 2, "frequency_cm-1": 45, "speed_km_per_s": 5.5, "lifetime_ps": 9.8, "percent_of_heat": 2.1}, {"branch": 3, "at": "q = (1/9, 1/9, 1/9)", "equivalent_wavevectors": 8, "frequency_cm-1": 79, "speed_km_per_s": 5.6, "lifetime_ps": 3.2, "percent_of_heat": 2.0}, {"branch": 1, "at": "q = (1/9, 1/9, 1/9)", "equivalent_wavevectors": 8, "frequency_cm-1": 34, "speed_km_per_s": 2.8, "lifetime_ps": 12, "percent_of_heat": 1.8}, {"branch": 1, "at": "q = (0, 1/9, 1/9)", "equivalent_wavevectors": 4, "frequency_cm-1": 27, "speed_km_per_s": 2.6, "lifetime_ps": 23, "percent_of_heat": 1.8}, {"branch": 3, "at": "q = (1/9, 1/9, 0)", "equivalent_wavevectors": 4, "frequency_cm-1": 67, "speed_km_per_s": 5.8, "lifetime_ps": 4.5, "percent_of_heat": 1.7}], "heat_capacity_weighted_anharmonic_linewidth_percent_of_frequency": 5.0, "cubic_forces_at_classical_thermal_displacements_percent_of_harmonic": 29, "four_phonon_percent_of_heat_carrying_phonons_scattering": 12, "tunnelling_percent_of_conductivity": 24}, "ground_state": {"method": "r²SCAN", "program": "our DFT code", "energy_above_hull_meV_per_atom": 6, "magnetic_order": "none"}, "repeats": [{"of": "the phonons' Boltzmann equation", "report": ["Lattice thermal conductivity at 600 K: 3.39 W/(m K), as a mean over directions. phono3py solved the phonons' Boltzmann equation with three-phonon and isotope scattering, and FourPhonon's rates of four-phonon scattering. The force constants were fitted to the forces of VASP's r²SCAN in 118 randomly displaced supercells, with Born charges found by perturbation theory in our DFT code with r²SCAN. VASP repeated the displaced supercells, on our DFT code's structure, and its restoring forces differ by 2.0%. The whole fit was made again, to its forces alone.", "It is 3.42 along a, 3.19 along b and 3.57 along c.", "The heat capacity is 3.58 MJ/(m³ K). In displacements as large as classical thermal motion's, the cubic forces are 29% of the harmonic ones. The strongest bonds set that figure, which says little of a loosely held atom. Over all the modes, most of which carry little heat, the phonons' widths are on average 4.9% of their frequencies. Four-phonon collisions make 12% of the scattering of those that carry the heat.", "Half of the heat is carried by phonons below 78 cm⁻¹, and nine tenths below 234, in a spectrum that reaches 581. Half is carried by free paths of over 9.5 nm, in modes that hold 1.1% of the heat capacity. Half is carried by phonons that are faster than 3.0 km/s, and half by those that live longer than 2.8 ps. These medians follow whichever modes still carry the heat, so more scattering can raise them.", "It would be 11% higher without four-phonon scattering, 1% higher with one isotope of each element, and the same by relaxation times. Tunnelling between modes gives 24% of it, or 0.80 W/(m K), which is left out of the shares of the heat above. Our own correction for the longest sound waves, which phono3py's mesh samples poorly, gives 9% of it. In grains of 100 nm, whose walls scatter every phonon, it is 2.99 W/(m K), or 88% as much. That includes 0.80 W/(m K) of tunnelling, which was calculated again with the walls' scattering added to the modes' widths. Tunnelling isn't calculated again for the mean values without four-phonon scattering and with one isotope of each element, but is held at 0.80 W/(m K).", "At 600 K its phonons are strongly damped. Heat then also shifts their frequencies, which is left out, and can change the value by a third or more.", "Any Born charges are our DFT code's, and the same programs solved the Boltzmann equation for both."], "run_times": {"this_calculation": ["phono3py and FourPhonon, phonon Boltzmann transport with three-phonon scattering and randomly sampled four-phonon processes, after a fit of force constants to given forces (12 atoms, 729 three-phonon q-points): 3.1 min on 16 vCPUs (Intel Xeon)."]}}], "notes_on_the_results": {"notes": ["The conductivity would be 11% higher without four-phonon scattering, and unchanged in the relaxation-time approximation.", "Our own correction for the longest sound waves, which phono3py's mesh samples poorly, gives 9% of the conductivity.", "The grains' walls are taken to scatter every phonon. The conductivity in grains includes 0.81 W/(m K) of tunnelling, which was calculated again with the walls' scattering added to the modes' widths. The values by axis within one grain include tunnelling.", "Tunnelling isn't calculated again for the mean values without four-phonon scattering and with one isotope of each element, but is held at 0.81 W/(m K).", "By the fitted force constants, the lowest optical mode at Γ is 132 cm⁻¹, with 71% of its kinetic energy on F (69% on F1) and 28% on Zn; and the lowest mode of the waves that double the cell, at q = (0, 1/2, 1/2), is 83 cm⁻¹, with 68% of its kinetic energy on Zn, 21% on F (12% on F2) and 10% on Mg. A mode can be low because its atoms are heavy, so these shares needn't show which atom is held most loosely.", "At 600 K its phonons are strongly damped. Heat then also shifts their frequencies, which is left out, and can change the value by a third or more.", "A separate calculation of its harmonic spectrum, by frozen waves, found no imaginary mode at its own wavevectors."]}, "run_times": {"this_property": ["Our DFT code, r²SCAN single point, 40 runs: from 6 s (60 atoms, 2×2×2 k-mesh) to 12 s (60 atoms, 12 k-points) on 16 vCPUs (AMD EPYC), summing to 5.6 min.", "Our DFT code, r²SCAN single point, 82 runs: from 8 s (48 atoms, 4 k-points) to 34 s (36 atoms, 18 k-points) on 4 vCPUs (AMD EPYC), summing to 22 min.", "Our DFT code, r²SCAN DFPT permittivity and Born charges with their ground state (12 atoms, 72 k-points, further k-points of its own for the field's response): 12 s on 16 vCPUs (AMD EPYC).", "phono3py and FourPhonon, phonon Boltzmann transport with three-phonon scattering and randomly sampled four-phonon processes, after a fit of force constants to given forces (12 atoms, 729 three-phonon q-points): 3.7 min on 16 vCPUs (AMD EPYC)."]}}